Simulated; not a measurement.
{"formula": "La3Zn2", "space_group": "P4/mmm", "property": "electric field gradients and quadrupole couplings", "method": {"name": "r²SCAN", "program": "dft", "known_error": "These runs use the DFT code's usual PAW data, as the ground state did."}, "notes": ["The gradients are for atoms at rest. Vzz is the tensor's principal value of largest size. A coupling is the size of eQVzz/h, for the isotope's tabulated quadrupole moment Q (Stone, IAEA, INDC(NDS)-0833, 2021). A site's number counts its element's sites in the structure's order.", "The gradients are those of the magnetic state, whose order, uneven filling of the orbitals or slight distortion can give a site a gradient or an asymmetry that the structure's symmetry forbids. Where it makes a site's atoms differ, the largest is given. An NQR line leaves out the hyperfine field of that order, which would split it.", "The remaining notes are on the crystal's structure and ground state.", "r²SCAN can give a metal moments that are too large, or that the real one lacks, and can choose the wrong order."], "caution": "Some of these results are doubtful; see the notes after them.", "values": {"sites": {"La1": {"Vzz_1e21_V_per_m2": 1.93, "asymmetry": 0.0, "Vzz_axis": "along c", "isotope": "139La", "quadrupole_coupling_size_MHz": 9.63, "highest_NQR_line_MHz": 2.06}, "La2": {"Vzz_1e21_V_per_m2": 2.67, "asymmetry": 0.0, "Vzz_axis": "along c", "isotope": "139La", "quadrupole_coupling_size_MHz": 13.3, "highest_NQR_line_MHz": 2.85}, "La3": {"Vzz_1e21_V_per_m2": 1.84, "asymmetry": 0.0, "Vzz_axis": "along c", "isotope": "139La", "quadrupole_coupling_size_MHz": 9.15, "highest_NQR_line_MHz": 1.96}, "La4": {"Vzz_1e21_V_per_m2": 1.32, "asymmetry": 0.0, "Vzz_axis": "along c", "isotope": "139La", "quadrupole_coupling_size_MHz": 6.56, "highest_NQR_line_MHz": 1.41}, "Zn1": {"Vzz_1e21_V_per_m2": 0.28, "asymmetry": 0.0, "isotope": "67Zn", "quadrupole_coupling_size_MHz": 0.823, "highest_NQR_line_MHz": 0.247}, "Zn2": {"Vzz_1e21_V_per_m2": -0.48, "asymmetry": 0.0, "isotope": "67Zn", "quadrupole_coupling_size_MHz": 1.42, "highest_NQR_line_MHz": 0.427}}}, "structure": {"cell": {"a": 3.764, "c": 20.156}, "sites": [["La", "1a", 0, 0, 0], ["La", "1d", 0.5, 0.5, 0.5], ["La", "2g", 0, 0, 0.1849], ["La", "2g", 0, 0, 0.3685], ["Zn", "2h", 0.5, 0.5, 0.0922], ["Zn", "2h", 0.5, 0.5, 0.2791]], "relaxed_in": "r²SCAN", "starting_structure": "a calculated one from the Alexandria database"}, "ground_state": {"method": "r²SCAN", "program": "dft", "energy_above_hull_meV_per_atom": 6, "magnetic_order": "antiferromagnetic"}, "notes_on_the_results": {"notes": ["At Zn1 and Zn2, a coarser mesh of k-points may change the gradient by up to a quarter, or by 0.04 × 10²¹ V/m² where it is small."]}, "run_times": {"this_property": ["r²SCAN single point with electric field gradients (10 atoms, 1,452 k-points, spin-polarised): 7.0 min on 16 vCPUs (Intel Xeon).", "r²SCAN single point with electric field gradients on a coarser k-mesh as a check (10 atoms, 676 k-points, spin-polarised): 8.3 min on 4 vCPUs (Intel Xeon).", "Together these used 2.4 vCPU-hours."]}}